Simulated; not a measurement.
{"formula": "Ag3Sc3TiTe8", "space_group": "R-3m", "property": "optical response and colour of a metal", "method": {"name": "r²SCAN+rVV10", "program": "dft", "known_error": "In our tests on 21 metals, its reflectance near 633 nm missed the measured one by 4 percentage points in the median, but by 19 to 28 in copper, TiN and AuAl₂, and in an earlier test by 38 in VN."}, "notes": ["The spectrum is that of independent particles, without local fields or spin–orbit coupling. The free electrons' damping isn't calculated, but taken as 0.1 eV. The transitions between bands are smeared by 0.1 eV, and their lifetimes, which would smooth peaks and dips, are left out.", "A reflectance is a flat surface's at normal incidence, and the colour is that of its mirror reflection in daylight. They and ε are means over polarisations. The film is free-standing and has that mean ε, and the sunlight is AM1.5G. The sphere is far smaller than the wavelength, and a value for a range is a mean over photon energy. The dip is the lowest clear local minimum from 390 to 750 nm, and its place is only rough.", "r²SCAN+rVV10 puts the filled d bands of Ag too high, so any transitions from them begin too low, in a true metal by some tenths of an eV.", "The remaining notes are on the crystal's structure and ground state.", "r²SCAN+rVV10 puts Cu's and Ag's filled d levels too high, so such a compound's gap is typically 0.6 to 1.1 eV too narrow, and can close."], "caution": "Some of these results are doubtful; see the notes after them.", "values": {"unscreened_plasma_energy_of_free_electrons_eV": null, "polarisation_of_plasmon_and_onset": "none, as they are those of the mean ε", "lowest_plasmon_eV": null, "interband_onset_eV": null, "reflectance_percent": {"450 nm": 37, "550 nm": 34, "633 nm": 34, "650 nm": 34}, "permittivity_at_633_nm": {"ε1": 11, "ε2": 7.5}, "dip_in_reflectance": {"wavelength_nm": 540, "reflectance_percent": 34}, "interband_ε2": {"0.5 eV": 5.8, "0.75 eV": 4.6, "1 eV": 6.1, "1.25 eV": 9.8, "1.5 eV": 10, "2 eV": 7.8, "3 eV": 12, "5 eV": 6.2}, "colour_CIELAB": {"L*": 65, "a*": 2, "b*": -3, "C*": 4}, "sunlight_absorbed_by_an_opaque_piece_percent": 63, "daylight_through_a_10_nm_film_percent": 43, "width_of_hyperbolic_range_eV": 0.0, "absorption_of_a_small_sphere_in_water_um2_per_um3": {"400 to 700 nm": 8.1, "700 to 1350 nm": 3.8}, "mean_interband_ε2_from_800_to_2500_nm": 7.3}, "structure": {"cell": {"a": 8.207, "c": 21.209}, "sites": [["Ag", "9d", 0.5, 0, 0.5], ["Sc", "9e", 0.5, 0, 0], ["Ti", "3a", 0, 0, 0], ["Te", "6c", 0, 0, 0.2524], ["Te", "18h", 0.1616, 0.8384, 0.0781]], "relaxed_in": "r²SCAN+rVV10", "starting_structure": "a calculated one from the Alexandria database"}, "ground_state": {"method": "r²SCAN+rVV10", "program": "dft", "energy_above_hull_meV_per_atom": 77, "magnetic_order": "none"}, "notes_on_the_results": {"notes": ["In this method it is a semimetal, whose few free carriers depend on how the Fermi level is smeared. Their plasma energy comes out about 0.4 eV (0.5 across c and 0.3 along c), which is too rough to count as a value, and the plasmon gets none either.", "Up to 8 eV, the mean ε₂ of the transitions between bands has local peaks of 11 at 1.4 eV and 15 at 3.4 eV. It is already over 1 at 0.3 eV, the lowest energy that is looked at, so no onset is given.", "The absorption of a small sphere of it in water has no strong, clear peak between 0.5 and 5 eV, but rises to 76 μm² per μm³ by 5 eV. The sphere's plasmon needs ε₁ near −3.5 and a small ε₂.", "From 3.88 eV to 4.40 eV, ε₁ is negative for one polarisation and positive for another, and that is the widest of several such stretches. But to count as hyperbolic it has to be larger in size than ε₂ in both, and no such range is 0.05 eV wide. Within that stretch it comes nearest at 4.23 eV, where ε is −1.5 + 10i across c and 2.0 + 14i along c.", "The remaining notes are on the crystal's structure and ground state.", "Spin–orbit coupling takes the ground state's density of states at the Fermi level from 0.06 to 0.14 per eV per atom."]}, "run_times": {"this_property": ["r²SCAN+rVV10 single point with independent-particle optics (15 atoms, 162 k-points, 81-point k-mesh for the optics, 250 bands, k·p interpolation between the k-points): 59 s on 16 vCPUs (AMD EPYC)."]}}